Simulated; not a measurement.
{"formula": "ScOF", "space_group": "P2_1/c", "property": "refractive index and optical absorption", "method": {"name": "r²SCAN by independent particles, moved to HSE06's gap, without excitons, local fields, phonons or spin–orbit coupling", "program": "dft", "known_error": "In our tests on 54 crystals with direct gaps over 1.2 eV, it missed the refractive index measured below the gap by 3% on average, while Abbe numbers were about a quarter too high, and absorption near the edge was often only half the measured."}, "notes": ["The onsets share the error of HSE06's gap. In our tests on 19 crystals other than halides to which it gave over 6 eV, HSE06 missed the measured gap, mostly an edge of absorption, by 0.65 eV on average, and was usually too narrow.", "Coordinates of k are in the reciprocal axes of the conventional cell.", "The remaining notes are on the crystal's structure and ground state.", "The gap in r²SCAN is typically 20 to 30% too narrow, by our tests."], "caution": "The crystal's structure or ground state is in some doubt; see the notes after the results.", "values": {"refractive_index_at_long_wavelengths": 1.81, "electronic_permittivity": 3.29, "refractive_index_at_589_nm": 1.84, "refractive_index_at_589_nm_by_polarisation": {"perpendicular to the bc plane": 1.77, "along c": 1.86, "along b": 1.88}, "birefringence_at_long_wavelengths": 0.105, "birefringence_at_589_nm": 0.114, "abbe_number": 48, "onset_of_direct_absorption_at_1_per_μm_eV": 6.54, "onset_above_band_gap_eV": 0.14, "onset_of_direct_absorption_at_10_per_μm_eV": 6.63, "direct_absorption_at_589_nm_per_μm": 0, "efficiency_of_an_ideal_solar_cell_0.5_μm_thick_by_direct_absorption_percent": 0.0}, "structure": {"cell": {"a": 5.167, "b": 5.146, "c": 5.237, "beta": 99.78}, "sites": [["Sc", "4e", 0.1919, 0.0274, 0.2876], ["O", "4e", 0.0441, 0.7462, 0.5124], ["F", "4e", 0.4424, 0.1725, 0.6597]], "relaxed_in": "r²SCAN", "starting_structure": "a calculated one from the Materials Project"}, "ground_state": {"method": "r²SCAN", "program": "dft", "energy_above_hull_meV_per_atom": 0, "magnetic_order": "none"}, "notes_on_the_results": {"notes": ["Every transition is moved up by 1.36 eV, which makes the least direct gap 6.54 eV, as in HSE06. The band gap in HSE06 is 6.40 eV, and without phonons nothing is absorbed between the two.", "The transition across r²SCAN's least direct gap, at the zone-boundary point k = (0.5, 0, 0), is forbidden or nearly so: its Kane energy 2|p|²/m is under 0.01 eV. The first transition at that point whose mean Kane energy is 1 eV or more lies 0.23 eV higher. But absorption is strong just above that gap, so the transition across the least direct gap doesn't describe the edge.", "Some polarisation reaches 1 per μm at 6.54 eV, and at 7.05 eV all of them do, a spread of 0.51 eV.", "Up to 14 eV, the mean ε₂, smoothed, has peaks of 5.5 at 9.0 eV and 6.7 at 10.1 eV.", "The remaining notes are on the crystal's structure and ground state.", "Learned potentials relaxed some other structures of this formula and put them higher, and DFT didn't calculate them, so one may still be lower."]}, "run_times": {"this_property": ["HSE06 single point with band energies (12 atoms, 36 k-points, bands at 5 k-points): 62 s on 16 vCPUs (AMD EPYC).", "r²SCAN single point with independent-particle optics, 2 runs (12 atoms, 126 k-points): 19 s (1 k-point for the optics, 42 empty bands) and 5.6 min (53 empty bands) on 4 vCPUs (Intel Xeon).", "Together these used 40 vCPU-minutes."]}}